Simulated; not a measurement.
{"step": "Ti(N(CH3)2)3(Cp)* → Ti(cyclo[CCHCHCHCH])(N(CH3)2)3* + H*", "abbreviations": {"Cp": "cyclopentadienyl, C5H5"}, "face": "Al₃Ti(110)", "about": "Part of a network of reactions for the thermal atomic layer deposition of Al3Ti on itself. The slab was cut from the crystal at rev-vdW-DF2's lattice (a = 3.833, c = 8.610 Å), and is 8.1 Å thick, with its lowest 57% of atoms held and Al outermost. In rev-vdW-DF2 it had the lowest surface energy of 23 endings of 9 low-index faces that aren't polar, each in its smallest cell, at chemical potentials midway between those of the film's equilibria with its two neighbouring solids. In rev-vdW-DF2's tests of this slab with Cl, CO and an adatom, a finer k-mesh than the energies' moved an energy of adsorption by up to 0.03 eV (1.9%), a wider cell (where the site was the same) by 0.007 eV (0.5%), and more held layers by 0.07 eV (4.5%), where the percentages are of those energies' mean size.", "method": "Plane-wave PAW DFT in our DFT code. rev-vdW-DF2 made the structures and vibrations, from starts that learned potentials proposed, and r²SCAN+rVV10, optB88-vdW and RPBE are single points on those structures. optB88-vdW is close kin to rev-vdW-DF2, so their agreement shows little, and RPBE has no dispersion, so it binds large fragments too weakly. A star marks what is adsorbed. Each fragment is alone in its cell on a clean face, where a film that grows is crowded and rough. Energies are electronic, with no zero-point energy unless they say so. The slab is Al88Ti24, with its lowest 64 atoms held, in a cell of 1.87 nm² by 27.5 Å, with a dipole correction. Its k-mesh is 2×2 shifted for structures and 2×2 shifted for energies, which are extrapolated from a Gaussian smearing of 0.2 eV. Each energy had a search for lower electronic states. rev-vdW-DF2's also tested for a magnet, and the other methods have spin only where it found one. Wavenumbers are with the slab held still, so by the reduced mass the stretch of a bond to one of its atoms is too low, by up to about half where that atom is much the lighter. Reactants and products are each at their lowest found, and apart, from runs that aren't among those timed here. For a metal complex that any cycle doses, a whole silane, H2, O2, O3 and N2O, that is only among the forms in which it lands from the gas. Free molecules and solids were relaxed in rev-vdW-DF2 too, in cells and meshes of their own, and each method has one cutoff for them and the slab. Atoms count as bonded within 1.22 times the sum of their covalent radii plus 0.1 Å, and hollows of different stacking aren't told apart.", "search": "The learned potential PET-MAD began 18 scans and 40 guesses with the bonds half made, and refined the lowest, which it also tried at 24 other places. Another learned potential climbed from 32 copies of the lowest tops. DFT tried 3 of the lowest paths, and a lower one may exist. Moves between sites and conformers are taken to be faster than the step. One calculator jumped between all these structures, which is the likely cause of any warning on its trajectory's energy.", "known_errors": ["Against 15 barriers of small molecules on Ru, Rh, Ir and NiAl, derived from measurements (three are those of functionals that match molecular beams, one of them RPBE), the mean absolute error was 0.41 eV (46% of the mean size) in rev-vdW-DF2, 0.50 (55%) in r²SCAN+rVV10, 0.35 (39%) in optB88-vdW and 0.16 (18%) in RPBE. On average rev-vdW-DF2 put the 7 from the gas 0.56 eV (77%) too low, the 5 splittings on the surface 0.29 eV (31%) too low and the 3 recombinations 0.28 eV (22%) too high. In rev-vdW-DF2, 29 differences between them of over 0.2 eV (0.87 on average) were 58% off, and 86% had the right sign. So rev-vdW-DF2 missed our pass mark (0.2 eV and 25%, with differences under 50% off and 85% right in sign). RPBE met it. Trends between faces are barely tested. No measured case had a halogen, a precursor or a large ligand, or was on Mo or a silicide.", "In all 26 whole reactions that were checked against tabulated enthalpies (of metal halides, carbonyls and RuO₄), all four methods put the way from the gaseous precursor to the film too far uphill, by a mean 1.6 to 1.9 eV a molecule (47% to 57% of the mean size). Their spread doesn't show this error, and how it's shared among the steps is unknown.", "A random 162 steps were searched again on PET-MAD alone, about three times as hard and from another seed. In rev-vdW-DF2 its top was over 0.1 eV lower (about 14% of a typical barrier) in 24, and that much higher in 11. Only 10 of the lower ones were converged saddles that lead to the products, and those were at most 0.5 eV lower.", "As a test of the program alone, VASP made r²SCAN+rVV10 single points on the same structures for 1099 steps of smaller fragments without spin. Its barriers differed from our DFT code's by a mean 0.004 eV (0.6% of their mean size), and by at most 0.03."], "outcome": "The top is a saddle that was converged on DFT's forces, with a negative curvature along its mode. DFT relaxations from its two sides gave the structures before and after it. Those could stop at 0.05 eV/Å, so either may be a shelf and no true minimum.", "top_above_the_reactants_eV": {"rev-vdW-DF2": 1.06, "r²SCAN+rVV10": 1.11, "optB88-vdW": 1.18, "RPBE": 1.76, "range": "0.70 eV, 55% of their mean size (0.12 eV without RPBE)"}, "top_above_the_free_molecule_eV": {"rev-vdW-DF2": -0.05, "r²SCAN+rVV10": -0.09, "optB88-vdW": -0.06, "RPBE": 2.31, "range": "2.40 eV, 382% of their mean size (0.04 eV without RPBE)", "signs": "differ, but only by RPBE's"}, "reaction_energy_eV": {"rev-vdW-DF2": 0.02, "r²SCAN+rVV10": 0.06, "optB88-vdW": 0.03, "RPBE": 0.52, "range": "0.50 eV, 317% of their mean size (0.04 eV without RPBE)", "signs": "too near zero to tell"}, "rates": {"about": "By transition-state theory, at kT/h over the highest in free energy of the top and the two sides, with no tunnelling, diffusion or count of equivalent paths. Where two fragments meet, a constant is per site, and is to be multiplied by both coverages. The adsorbate's atoms vibrate harmonically on a rigid slab, with imaginary modes and those under 50 cm⁻¹ raised to that, which understates the entropy of what is loosely bound.", "°C": [200, 300, 400], "forward": {"rev-vdW-DF2_zero_point_change_to_the_top_eV": -0.18, "rev-vdW-DF2_prefactor_over_the_top_at_300_°C_per_s": "1.4e+12", "log10_rate_constant_per_s": {"rev-vdW-DF2": [2.7, 4.4, 5.6], "r²SCAN+rVV10": [2.2, 4.0, 5.3], "optB88-vdW": [1.5, 3.4, 4.8], "RPBE": [-4.7, -1.7, 0.4], "range": [7.4, 6.1, 5.2], "range_without_RPBE": [1.2, 1.0, 0.8]}}, "backward": {"rev-vdW-DF2_zero_point_change_to_the_top_eV": 0.01, "rev-vdW-DF2_prefactor_over_the_top_at_300_°C_per_s": "4.5e+12", "log10_rate_constant_per_s": {"rev-vdW-DF2": [1.5, 3.5, 4.8], "r²SCAN+rVV10": [1.4, 3.4, 4.8], "optB88-vdW": [0.3, 2.5, 4.0], "RPBE": [-0.7, 1.7, 3.3], "range": [2.2, 1.8, 1.5], "range_without_RPBE": [1.2, 1.0, 0.8]}}, "from_the_gas": {"about": "Of an ideal gas that is trapped at every collision, and then either leaves or takes this step, on 15 sites a nm².", "collisions_per_site_and_s_at_10_Pa": [5200.0, 4700.0, 4300.0], "log10_chance_per_collision": {"rev-vdW-DF2": [-6.8, -6.9, -6.9], "r²SCAN+rVV10": [-6.3, -6.5, -6.6], "optB88-vdW": [-6.7, -6.8, -6.9], "RPBE": [-31.9, -27.6, -24.6], "range": [25.6, 21.1, 18.0], "range_without_RPBE": [0.5, 0.4, 0.3]}}}, "in_rev-vdW-DF2": {"apart": {"Ti(N(CH3)2)3(Cp)*": "N to 1 Al", "Ti(cyclo[CCHCHCHCH])(N(CH3)2)3*": "Ti to 3 Al; N to 1 Al (×2); C to 1 Al (×2)", "H*": "H to 2 Al and 1 Ti"}, "along_the_path": {"before": {"eV_against_the_top_on_the_structures_mesh": -0.73, "parting_C29–H30_Å": 1.09, "bonded": "N to 1 Al (×2)"}, "top": {"eV_against_the_top_on_the_structures_mesh": 0.0, "parting_C29–H30_Å": 1.39, "bonded": "N to 1 Al (×2); C to 2 Al and 1 Ti; H to 1 Ti"}, "after": {"eV_against_the_top_on_the_structures_mesh": -0.47, "parting_C29–H30_Å": 2.36, "bonded": "N to 1 Al (×2); C to 2 Al and 1 Ti; H to 2 Al and 1 Ti; C to 1 Al (×2)"}}, "at_the_top": {"bonds_to_the_slab_Å": {"N6–Al(s)": [2.09], "N15–Al(s)": [2.09], "C29–Ti(s)": [2.41], "C29–Al(s)": [2.52, 2.52], "H30–Ti(s)": [1.86]}, "own_bonds_Å": {"Ti1–N6": 2.14, "C2–N6": 1.49, "N6–C7": 1.49, "Ti1–N15": 2.14, "C11–N15": 1.49, "N15–C16": 1.49, "Ti1–N24": 1.94, "C20–N24": 1.46, "N24–C25": 1.46, "Ti1–C29": 2.47, "C29–H30": 1.39, "Ti1–C31": 2.36, "C29–C31": 1.46, "Ti1–C33": 2.38, "C31–C33": 1.42, "Ti1–C35": 2.38, "C33–C35": 1.41, "Ti1–C37": 2.36, "C29–C37": 1.46, "C35–C37": 1.42}, "bader_charge_e": -1.63, "bader_charges_e": {"Ti1": 1.8, "C2": 0.28, "N6": -1.3, "C7": 0.26, "C11": 0.28, "N15": -1.3, "C16": 0.26, "C20": 0.35, "N24": -1.09, "C25": 0.32, "C29": -0.57, "C31": -0.24, "C33": -0.13, "C35": -0.13, "C37": -0.24}, "work_function_eV": {"clean": 4.31, "with_it": 3.12}, "d_band_centre_of_the_bonded_atoms_when_clean_eV": 1.23, "largest_move_of_a_slab_atom_Å": 0.26, "wavenumbers_cm-1": "660i 46 57 59 82 88 93 105 133 136 149 162 169 182 183 190 194 201 203 221 240 250 271 275 288 308 332 339 348 375 381 404 423 431 519 536 557 568 569 626 783 791 792 825 829 863 873 875 935 974 985 989 1026 1029 1053 1055 1057 1061 1062 1068 1085 1105 1112 1112 1115 1137 1175 1179 1222 1254 1332 1371 1378 1386 1387 1398 1404 1404 1407 1414 1415 1423 1432 1438 1439 1440 1443 1447 1457 1459 1461 1479 2866 2870 2870 2872 2877 2880 2898 2904 2917 2918 2951 2953 3041 3058 3059 3063 3069 3072 3116 3118 3127 3138", "structure_Å": "Ti1 0.00 0.00 3.00; C2 2.68 -1.43 2.83; H3 3.75 -1.42 2.58; H4 2.60 -1.44 3.94; H5 2.26 -2.36 2.44; N6 2.01 -0.22 2.29; C7 2.95 0.88 2.64; H8 3.91 0.72 2.11; H9 2.59 1.86 2.31; H10 3.16 0.90 3.72; C11 -2.01 2.27 2.83; H12 -2.02 2.18 3.93; H13 -2.82 1.66 2.41; H14 -2.24 3.33 2.58; N15 -0.67 1.91 2.29; C16 0.17 3.08 2.65; H17 0.13 3.28 3.73; H18 -0.20 3.97 2.12; H19 1.21 2.95 2.34; C20 -0.31 -0.40 6.08; H21 -0.97 -1.23 5.82; H22 0.51 -0.79 6.70; H23 -0.88 0.31 6.71; N24 0.22 0.28 4.90; C25 1.08 1.36 5.37; H26 1.52 1.93 4.54; H27 1.91 0.97 5.99; H28 0.51 2.08 5.99; C29 -1.08 -1.37 1.25; H30 -0.30 -0.38 0.66; C31 -0.28 -2.19 2.15; H32 0.60 -2.75 1.84; C33 -0.82 -2.18 3.46; H34 -0.43 -2.75 4.30; C35 -1.93 -1.31 3.46; H36 -2.57 -1.06 4.31; C37 -2.06 -0.78 2.16; H38 -2.82 -0.06 1.85; Al(s) 1.85 -0.10 0.20; Al(s) -0.52 1.77 0.20; Ti(s) -0.71 -0.89 -1.08; Al(s) -3.19 -1.75 -0.09; Al(s) -0.99 -3.50 -0.09"}}, "notes": ["Ti(N(CH3)2)3(Cp)* is taken as it lands from the gas, with no full bond from its Ti to the slab. A form with one may be much lower, and may be the one in which it lands on another face.", "Whatever has over nine atoms other than H is in a wider cell than the rest. Each energy is taken against its own cell's clean slab.", "In RPBE the reactant lies above the free molecule at this structure, so that method's rates here mean little."], "run_times": ["a search for a fragment's poses with the learned potential PET-MAD (150 atoms): 1,483 s on 16 vCPUs (AMD EPYC).", "a search for a step's saddles with the learned potential PET-MAD (150 atoms): 4,383 s on 16 vCPUs (Intel Xeon).", "rev-vdW-DF2 search for a saddle and its ends in our DFT code, with the learned potential PET-MAD choosing the steps, 2 runs (150 atoms): 1,870 to 2,441 s each on 16 vCPUs (AMD EPYC).", "rev-vdW-DF2 relaxation of a slab in our DFT code (112 atoms): 39 s on 16 vCPUs (AMD EPYC).", "rev-vdW-DF2 single point on a slab in our DFT code, with a search for lower electronic states, 3 runs (112 to 150 atoms): 21 to 256 s each on 16 vCPUs (AMD EPYC).", "r²SCAN+rVV10 single point on a slab in our DFT code, with a search for lower electronic states, 2 runs (112 to 150 atoms): 121 to 277 s each on 16 vCPUs (AMD EPYC, Intel Xeon).", "optB88-vdW single point on a slab in our DFT code, with a search for lower electronic states, 2 runs (112 to 150 atoms): 41 to 96 s each on 16 vCPUs (AMD EPYC, Intel Xeon).", "RPBE single point on a slab in our DFT code, with a search for lower electronic states, 2 runs (112 to 150 atoms): 27 to 31 s each on 16 vCPUs (AMD EPYC).", "searches for saddles and their ends with a learned potential, and not DFT (150 atoms): 10 s on one shared H100.", "rev-vdW-DF2 force constants of an adsorbate by finite differences in our DFT code, 7 runs (150 atoms): 1,072 to 3,817 s each on 16 vCPUs (AMD EPYC, Intel Xeon)."]}